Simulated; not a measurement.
{"formula": "CdBe2Se3", "space_group": "Fdd2", "property": "dielectric response", "method": {"name": "r²SCAN perturbation theory, at 0 K", "program": "dft", "known_error": "In our tests against measurements, in r²SCAN, electronic permittivities of main-group and closed-shell compounds were typically 4% too high (65 crystals), and static ones under 20 were 4% off (85, mostly measured at room temperature)."}, "notes": ["The indices and the reflectance, at normal incidence, hold well below the gap and above the vibrations, and the polarisability is by Clausius and Mossotti's relation. A single permittivity is a mean over directions, and the single index and the reflectance follow from the mean electronic permittivity. The principal indices are listed lowest first, and the birefringence is their spread.", "Tensors have x along a and y in the plane of a and b, and a Born tensor is that of the atom at its site's listed position, with a row for each direction of the field. An element's sites are numbered in the structure's order.", "The listed frequencies are harmonic, at Γ and transverse, with each degenerate set given once. Stability away from Γ wasn't calculated.", "The static permittivity is for a cell that keeps its shape, so it leaves out any part from a piezoelectric strain.", "The remaining notes are on the crystal's structure and ground state.", "The gap in r²SCAN is typically 20 to 30% too narrow, by our tests."], "caution": "Some of these results are doubtful; see the notes after them.", "structure": {"cell": {"a": 7.817, "b": 23.376, "c": 10.769}, "sites": [["Cd", "16b", 0.0056, 0.172, 0], ["Be", "8a", 0, 0, 0.0007], ["Be", "8a", 0, 0, 0.4989], ["Be", "16b", 0.0016, 0.1649, 0.4972], ["Se", "16b", 0.0033, 0.2635, 0.1389], ["Se", "16b", 0.0268, 0.4243, 0.6218], ["Se", "16b", 0.0283, 0.082, 0.6102]], "relaxed_in": "r²SCAN", "starting_structure": "a calculated one from the Alexandria database"}, "values": {"static_permittivity": 8.98, "electronic_permittivity": 5.96, "ionic_permittivity": 3.02, "refractive_index": 2.44, "principal_refractive_indices": [2.413, 2.449, 2.464], "birefringence": 0.052, "reflectance_below_the_gap": 0.176, "electronic_polarisability_Å3_per_formula_unit": 18.3, "static_permittivity_tensor": [[9.25, 0, 0], [0, 8.9, 0], [0, 0, 8.78]], "electronic_permittivity_tensor": [[6.07, 0, 0], [0, 6.0, 0], [0, 0, 5.82]], "born_charges_e": [{"site": "Cd", "mean": 2.12, "tensor": [[2.14, -0.06, -0.04], [0.06, 2.17, -0.01], [-0.03, -0.03, 2.04]]}, {"site": "Be1", "mean": 1.77, "tensor": [[1.87, 0.22, 0], [-0.13, 1.77, 0], [0, 0, 1.67]]}, {"site": "Be2", "mean": 1.82, "tensor": [[1.99, -0.23, 0], [0.14, 1.9, 0], [0, 0, 1.58]]}, {"site": "Be3", "mean": 1.76, "tensor": [[1.63, 0.06, 0.02], [-0.1, 1.72, 0.07], [0.03, -0.14, 1.93]]}, {"site": "Se1", "mean": -1.88, "tensor": [[-2.03, 0, -0.03], [0.03, -1.76, 0.21], [0, 0.18, -1.83]]}, {"site": "Se2", "mean": -1.93, "tensor": [[-1.93, 0.11, -0.17], [0.01, -1.96, 0.23], [-0.17, 0.17, -1.9]]}, {"site": "Se3", "mean": -1.87, "tensor": [[-1.74, -0.06, -0.14], [-0.02, -2.0, 0], [-0.18, 0, -1.86]]}], "infrared_active_frequencies_cm-1": [52, 53, 55, 65, 68, 71, 87, 87, 90, 100, 111, 114, 128, 140, 141, 152, 154, 154, 170, 177, 181, 185, 185, 190, 194, 199, 200, 203, 206, 210, 213, 214, 214, 360, 362, 381, 389, 402, 409, 414, 428, 439, 448, 456, 469, 476, 479, 494, 496, 504, 509, 531], "permittivity_that_each_adds": [0.01, 0.0, 0.02, 0.0, 0.0, 0.02, 0.16, 0.09, 0.16, 0.12, 0.03, 0.1, 0.0, 0.03, 0.0, 0.04, 0.0, 0.02, 0.03, 0.0, 0.02, 0.0, 0.01, 0.0, 0.17, 0.04, 0.02, 0.0, 0.11, 0.0, 0.07, 0.0, 0.04, 0.25, 0.0, 0.01, 0.08, 0.02, 0.1, 0.07, 0.24, 0.3, 0.1, 0.05, 0.11, 0.01, 0.13, 0.11, 0.0, 0.01, 0.09, 0.01], "other_optical_frequencies_cm-1": [58, 65, 79, 111, 122, 140, 182, 186, 199, 202, 209, 214, 385, 434, 474, 484, 524], "highest_polar_longitudinal_frequency_cm-1": 536}, "ground_state": {"method": "r²SCAN", "program": "dft", "energy_above_hull_meV_per_atom": 52, "magnetic_order": "none"}, "notes_on_the_results": {"notes": ["The k-mesh may be coarse for the vibrations. It wasn't refined further, since a small error in their forces would change the static permittivity by under 4%.", "Of the 3.02 that the ions add to the mean permittivity, 0.30 comes from the vibration at 439 cm⁻¹ (kinetic energy 92% Be), 0.25 from that at 360 cm⁻¹ (93% Be) and 0.24 from that at 428 cm⁻¹ (93% Be). The lowest vibration that adds 0.1 or more is at 87 cm⁻¹ (56% Se and 39% Cd), and adds 0.16. The polar vibrations' mean frequency, weighted by what each adds and taken over inverse squares, is 171 cm⁻¹. That leaves out those under 87 cm⁻¹, which together add only 0.05.", "The lowest optical vibration's kinetic energy is 59% Cd and 40% Se, and the highest one's 95% Be."]}, "run_times": {"this_property": ["r²SCAN DFPT Γ-point phonons, permittivity and Born charges with their ground state (24 atoms, 32 k-points, further k-points of its own for the field's response): 3.4 min on 16 vCPUs (AMD EPYC)."]}}